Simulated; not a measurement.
{"formula": "Hf", "space_group": "P6_3/mmc", "property": "surface energy and work function", "of": {"face": "(0 0 0 1)", "terminations": ["Hf, with Hf at 2.55 Å beneath it as cut", "Hf, with Hf at 2.55 Å beneath it as cut"]}, "method": {"name": "r²SCAN on a slab", "program": "dft", "known_error": "In our r²SCAN tests, work functions were 0.2 eV too low on average and up to 0.7 (37 faces of 16 crystals), and five elements' mean surface energies within 21% of measurement; compounds' are untested."}, "notes": ["The surface stress is rough: in our test on one face of a metal, it went from 0.8 to 1.9 N/m with the mesh and the thickness.", "The cut breaks 34.0 Hf–Hf (3.15 Å) bonds per nm², for the two new faces together.", "The slab's two sides end in the same planes, but their atoms may lie differently, so its energy and stress are their means, and any pair of numbers has one for each.", "The slab is bare and stoichiometric. A learned potential (PET-OMat) chose its cut and starting positions, from which r²SCAN relaxed it, with its middle held. A reconstruction may have been missed, and no other thickness was tried.", "The values leave out spin–orbit coupling.", "The remaining notes are on the crystal's structure and ground state.", "A crystal with this formula and space group has been made, but this one began from another, predicted structure, and needn't have the same arrangement of atoms."], "structure": {"cell": {"a": 3.193, "c": 10.196}, "sites": [["Hf", "2a", 0, 0, 0], ["Hf", "2c", "1/3", "2/3", 0.25]], "relaxed_in": "r²SCAN", "starting_structure": "a calculated one from the Alexandria database", "slab": {"atoms": 8, "thickness_A": 20.4, "surface_cell": {"a": 3.19, "b": 3.19, "gamma": 120.0}}}, "values": {"mean_surface_energy_J_per_m2": 1.85, "work_function_eV": [4.45, 4.46], "mean_tensile_surface_stress_averaged_over_directions_N_per_m": 1.6, "outer_atoms_move_out_from_slab_middle_A": [{"Hf": -0.08}, {"Hf": -0.11}]}, "measured": ["Measured on Hf (Im-3m): work function 3.53 eV (above the allotropic transition point)."], "ground_state": {"method": "r²SCAN", "program": "dft", "energy_above_hull_meV_per_atom": 55, "magnetic_order": "none"}, "notes_on_the_results": {"notes": ["The remaining notes are on the crystal's structure and ground state.", "Another structure of this formula, a measured one (COD 1539076) in space group P6_3/mmc too but with its atoms arranged differently, lies 55 meV per atom below the crystal."]}, "run_times": {"this_property": ["The learned potential PET-OMat, first guess at the structure, which DFT may not use (4 atoms): 9 s on 4 vCPUs (Intel Xeon).", "The learned potential PET-OMat, screening and relaxations of candidate slabs, 3 runs (at most 112 atoms): from 17 s (1 face) to 1.9 min (14 faces) on 16 vCPUs (Intel Xeon), summing to 2.6 min.", "r²SCAN relaxation in a fixed cell, 4 runs (cell with vacuum): from 15 s (8 atoms, 144 k-points, 4 steps) to 1.8 min (24 atoms, 48 k-points, 6 steps) on 16 vCPUs (Intel Xeon), summing to 4.9 min.", "r²SCAN single point, 3 runs (24 atoms, cell with vacuum): from 34 s (85 k-points) to 1.7 min (102 k-points) on 16 vCPUs, summing to 3.6 min.", "r²SCAN single point, 4 runs: from 12 s (4 atoms, 2,023 k-points) to 81 s (4 atoms, 2,295 k-points) on 4 vCPUs, summing to 3.1 min.", "Together these used 3.2 vCPU-hours.", "These runs were for 4 cuts of its faces together."]}}